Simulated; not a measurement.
{"formula": "Sc6SeS3", "space_group": "P2_1/m", "property": "relaxed structure and formation energy", "method": {"name": "r²SCAN", "program": "dft", "known_error": "On compounds other than oxides and halides in our tests, it missed measured formation enthalpies by 0.06 eV per atom and volumes by 1.6% on average. Its competing phases and elements may have used any of our builds. Put on one zero, their energies agreed within 0.13 meV per atom in nine of ten, but about one magnetic run in fifty ended in another state."}, "notes": ["A learned potential took the relaxation's first steps, and DFT finished it. No distortion of lower symmetry was looked for, except any that an order of spins or orbitals brings, so the crystal may be unstable against one.", "The hull is built from a list of measured and predicted phases of these elements, in the same method. Most of those were relaxed by a learned potential and then loosely by DFT, which in a few left the potential's cell as it was.", "In our tests the cohesive energies of 22 transition metals missed by 0.4 eV per atom on average, and a compound carries its elements' errors in proportion.", "The states at the Fermi level are averaged over about 0.1 eV.", "A label such as Sc1 counts that element's sites, in the structure's order.", "The formation energy is relative to hcp Sc (ferromagnetic in r²SCAN, unlike the real metal; the moments lower that metal by about 40 meV per Sc atom), trigonal Se and orthorhombic S₈.", "Our list of phases has no other structure of this formula, so none was compared."], "caution": "Some of these results are doubtful; see the notes after them.", "values": {"formation_energy_eV_per_atom": -1.592, "energy_above_hull_meV_per_atom": 65, "cohesive_energy_eV_per_atom": 5.15, "band_gap_eV": 0.0, "states_at_fermi_level_per_eV_per_atom": 0.47, "unenhanced_sommerfeld_coefficient_mJ_per_K2_per_mol_of_atoms": 1.1, "density_g_per_cm3": 3.76, "volume_Å3_per_atom": 19.63, "magnetic_order": "ferromagnetic", "kind_of_order_is_decided_in_this_method": false, "net_moment_μB_per_formula_unit": 0.66, "dimensions_of_bonding": 3, "is_polar": false, "nearest_neighbours_Å": {"Sc–S": 2.49, "Sc–Se": 2.73}, "neighbours": {"Sc1": "2 S at 2.53 Å, 3 Se (2 at 2.73 and 1 at 2.79 Å) and 10 Sc at 3.19 to 3.65 Å", "Sc2": "3 S (1 at 2.49 and 2 at 2.54 Å), 2 Se at 2.76 Å and 10 Sc at 3.26 to 3.63 Å", "Sc3": "3 S (2 at 2.53 and 1 at 2.55 Å), 2 Se at 2.77 Å and 11 Sc at 3.26 to 3.65 Å", "Sc4": "4 S (1 at 2.56, 2 at 2.58 and 1 at 2.67 Å) and 11 Sc at 3.55 to 3.74 Å", "Sc5": "3 S (1 at 2.52 and 2 at 2.55 Å), 8 Sc at 3.27 to 3.62 Å and 1 Se at 3.38 Å", "Sc6": "3 S (2 at 2.52 and 1 at 2.60 Å) and 10 Sc at 3.27 to 3.69 Å", "Se": "8 Sc (7 at 2.73 to 2.79 and 1 at 3.38 Å)", "S1 and S2": "6 Sc at 2.49 to 2.56 Å", "S3": "6 Sc at 2.54 to 2.67 Å"}, "lowest_mixture_of_other_formulas": [{"formula": "ScS", "space_group": "P6_3/mmc", "share_of_atoms": 0.4, "formation_energy_eV_per_atom": -2.123, "structure_is_by_analogy": true}, {"formula": "Sc2SeS", "space_group": "P6_3/mmc", "share_of_atoms": 0.4, "formation_energy_eV_per_atom": -2.017, "structure_is_by_analogy": true}, {"formula": "Sc", "share_of_atoms": 0.2}], "energy_above_that_mixture_meV_per_atom": 65}, "structure": {"cell": {"a": 10.696, "b": 3.619, "c": 11.145, "beta": 114.48}, "sites": [["Sc", "2e", 0.0323, 0.25, 0.3982], ["Sc", "2e", 0.2513, 0.25, 0.7647], ["Sc", "2e", 0.407, 0.25, 0.5674], ["Sc", "2e", 0.4356, 0.25, 0.1212], ["Sc", "2e", 0.7714, 0.25, 0.7301], ["Sc", "2e", 0.8911, 0.25, 0.0522], ["Se", "2e", 0.7897, 0.25, 0.4348], ["S", "2e", 0.0228, 0.25, 0.7753], ["S", "2e", 0.4128, 0.25, 0.3411], ["S", "2e", 0.652, 0.25, 0.0605]], "relaxed_in": "r²SCAN", "before_relaxation": {"source": "a calculated one from the Alexandria database", "space_group": "P2_1/m", "cell": {"a": 10.723, "b": 3.629, "c": 11.076, "beta": 113.99}, "sites": [["Sc", "2e", 0.0314, 0.25, 0.3971], ["Sc", "2e", 0.2514, 0.25, 0.7649], ["Sc", "2e", 0.4088, 0.25, 0.5676], ["Sc", "2e", 0.4376, 0.25, 0.1195], ["Sc", "2e", 0.771, 0.25, 0.7237], ["Sc", "2e", 0.8913, 0.25, 0.052], ["Se", "2e", 0.7883, 0.25, 0.4384], ["S", "2e", 0.0232, 0.25, 0.7765], ["S", "2e", 0.4117, 0.25, 0.3388], ["S", "2e", 0.6529, 0.25, 0.0601]]}}, "notes_on_the_results": {"notes": ["Through its 0 to 3 Se and 2 to 4 S, each Sc shares edges with 3 to 11 Sc, and corners with 9 to 14 Sc (Sc–S/Se–Sc 86 to 177°).", "The relaxed crystal is itself among the listed phases, one from Alexandria.", "The magnetic order is undecided, since a rougher run with opposed spins, which are slight within the atomic spheres, ended near or below parallel spins and wasn't followed up. DFT often gives a metal weak moments that the real one lacks, so this one's may not be real."]}, "run_times": {"relaxation_and_ground_state": ["The learned potential PET-MAD, first guess at the structure, which DFT may not use (20 atoms): 13 s on 4 vCPUs (AMD EPYC).", "r²SCAN single point (20 atoms, 32 k-points, spin-polarised): 42 s on 4 vCPUs (AMD EPYC).", "r²SCAN single point, 12 runs: from 12 s (20 atoms, 90 k-points, light settings) to 65 s (40 atoms, 48 k-points, spin-polarised, light settings) on 16 vCPUs (AMD EPYC), summing to 6.6 min.", "r²SCAN relaxation, 2 runs (20 atoms, 100 k-points): 26 s (5 steps) and 72 s (spin-polarised, 6 steps) on 16 vCPUs (AMD EPYC).", "r²SCAN single point with band energies (20 atoms, 216 k-points, bands at 191 k-points, spin-polarised): 1.8 min on 16 vCPUs (AMD EPYC).", "Together these used 2.8 vCPU-hours."]}}